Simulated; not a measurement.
{"material": "amorphous SiO₂/largely crystalline HfO₂ with an oxide layer of 50% Mo and 50% Pm", "family": "dipole layers between amorphous silica and largely crystalline hafnia", "design": {"dopant": "Mo", "codopant": "Pm", "share": 50}, "added_cations_1e14_per_cm2": {"Mo": 3.63, "Pm": 3.63}, "method": "Learned potentials made this structure. NEP89 quenched the two films, and PET-MAD relaxed them, and then, with every mass set to 25 u, melted the middle of the stack at 5000 K, held it at 3200 K for 4.5 ps, cooled it to 1400 K in 9 ps and then to 100 K, and relaxed it. r²SCAN in our DFT code at 500 eV (PAW, Γ point, dipole correction) then relaxed it for up to 12 steps, towards 0.12 eV/Å. Atoms tagged 0 stayed where the potentials put them, and those tagged 2 moved as one body. The undoped stacks' and crystalline oxides' values were calculated beforehand in our DFT code, with the same PAW files. A threshold shift is the vacuum step of a blank, which is the same stack with a layer of HfO₂, less this stack's. The learned potential is poor for open 4f shells, so it melted La in place of Pm, and only the DFT relaxation tells the two apart. There Pm is trivalent, with its 4f electrons held in the core, so their levels are left out of the gap.", "check_against_measurements": "This method missed its check: for six elements, differences between mean shifts were 0.32 V off, where 0.25 was allowed and predicting no change gives 0.44. That supports a large change's direction, and not its size. The other quantities are unchecked. No measured shift was compared for Mo. No measured shift was compared for Pm.", "limits": "There is no silicon channel, gate metal or fixed charge, and the layer was put at the interface by hand. The potentials have no explicit long-range electrostatics. PET-MAD's energies favour large dipoles more than r²SCAN's do, so it probably exaggerates differences between layers. The slab's free faces can set its gap. The melt's height is fixed by an assumed volume for each oxide, which the added thickness mostly repeats.", "note": "This is one small glass. Its step scatters from glass to glass by 0.6 to 1.2 V, depending on the layer, so only the mean of many is a prediction. A state's shares are as our DFT code divides it among the atoms, and another division would give other shares.", "caution": "Some of these results are doubtful; see the notes after them.", "zero_of_the_shifts": "The blank only adds HfO₂ to HfO₂, which should shift nothing, yet its vacuum step lies 0.26 ± 0.05 V from that of the stack with no layer, for an unknown cause. So the zero of these shifts is unsure by about that much, and those from the blank were mostly more negative than the measured ones.", "threshold_shift_of_all_cells_V": {"mean": -0.366, "standard_error": 0.074, "cells": 124, "mean_from_the_stack_with_no_layer": -0.095}, "r2SCAN": {"vacuum_step_hafnia_less_silica_eV": -1.548, "slab_gap_eV": 2.428, "highest_filled_state_shares": {"O": 0.95, "Si": 0.0, "Hf": 0.03, "Mo": 0.01, "Pm": 0.01}, "lowest_empty_state_shares": {"O": 0.37, "Si": 0.01, "Hf": 0.02, "Mo": 0.6, "Pm": 0.01}, "threshold_shift_V": -0.07, "largest_force_left_eV_per_angstrom": 0.085, "dopants": {"Mo": {"effective_coordination_number": 3.91, "oxygen_bond_angstrom": 1.798, "share_of_its_oxygens_on_Si": 0.22, "share_of_its_oxygens_on_Hf": 0.39}, "Pm": {"effective_coordination_number": 5.14, "oxygen_bond_angstrom": 2.366, "share_of_its_oxygens_on_Si": 0.39, "share_of_its_oxygens_on_Hf": 0.61}}, "Si_O_Si_bridges": 43, "oxygens_on_one_Si": 10, "O_O_bonds": 0}, "structure_from_the_learned_potentials": {"cell_angstrom": [10.5, 10.5, 30.0], "elements": "O O O O Si O Si O O O O O Si O O Si Si Si O Si Si O O O Si O Si O O Si O O O Si O O O O O Si Si O O Si O O O O O Si Si O O O O O O Si Si O Si O O O Si Si O O Si O O Si O O Hf Hf O O O O O O O O O Hf Hf O Hf O Hf Hf Hf Hf O O Hf O Hf O O O O O O O O Hf Hf O Hf Hf Hf O O O Hf O O O O O O Hf O Hf O O O O O O Hf Hf O O O Hf O O O O Hf Hf O O Mo O Pm O O O O O O Mo Mo O O O Mo O O O O Pm Pm O Pm O", "tags": "10110000110111101011100100001110110111110001000101110100000011100101001011211212112221121211122221221211121222221122222121121111121221211112221211111111111111111111111111", "positions_angstrom": [[10.302, 9.69, 16.788], [8.443, 6.073, 7.738], [6.579, 4.726, 12.614], [5.318, 9.961, 11.939], [9.724, 2.888, 8.219], [2.887, 0.908, 7.924], [4.263, 3.494, 6.891], [10.034, 6.24, 5.728], [0.608, 9.277, 10.068], [1.342, 2.145, 12.664], [4.219, 4.968, 6.224], [10.049, 6.438, 10.139], [3.487, 1.857, 9.217], [6.408, 7.206, 13.781], [3.274, 3.96, 12.602], [7.697, 0.242, 5.749], [0.659, 0.686, 12.556], [8.454, 5.959, 6.104], [7.166, 1.274, 11.095], [2.054, 3.286, 11.739], [7.286, 5.874, 13.61], [3.634, 6.554, 8.086], [2.22, 6.694, 5.922], [9.804, 0.833, 11.668], [1.938, 1.7, 6.837], [7.77, 4.581, 5.514], [6.352, 8.117, 6.008], [4.83, 7.526, 5.864], [7.811, 5.117, 10.136], [5.911, 0.28, 10.708], [8.698, 3.229, 11.768], [3.028, 2.708, 6.135], [8.904, 8.787, 8.876], [9.037, 5.59, 9.169], [8.655, 2.882, 7.032], [9.154, 1.966, 9.431], [3.071, 6.455, 14.21], [4.711, 6.599, 10.674], [2.475, 2.434, 10.398], [8.685, 1.797, 10.972], [7.491, 9.409, 8.392], [9.236, 10.458, 5.305], [0.541, 7.594, 7.823], [1.659, 8.724, 11.12], [6.641, 9.567, 5.276], [3.904, 3.24, 8.484], [10.012, 4.357, 8.854], [6.587, 9.752, 9.658], [6.643, 8.289, 7.591], [3.494, 6.828, 9.681], [7.944, 4.666, 11.691], [1.73, 9.988, 12.148], [7.672, 0.173, 7.383], [2.189, 5.888, 9.91], [0.144, 10.117, 7.59], [0.609, 8.67, 5.421], [5.844, 3.1, 6.72], [0.024, 8.908, 8.671], [0.727, 7.261, 6.222], [7.322, 1.73, 5.197], [0.93, 5.98, 10.898], [0.933, 4.495, 11.568], [3.013, 8.382, 10.27], [1.306, 0.767, 5.665], [0.179, 10.134, 5.96], [8.733, 10.205, 16.925], [0.671, 2.4, 7.638], [8.643, 5.84, 12.629], [3.73, 6.478, 6.489], [7.495, 7.1, 5.462], [4.726, 1.11, 9.921], [7.357, 3.101, 6.103], [7.248, 2.809, 15.765], [2.617, 7.276, 18.33], [7.44, 7.066, 24.375], [0.842, 10.481, 20.758], [10.361, 3.508, 19.07], [8.588, 1.816, 24.803], [4.86, 8.774, 21.135], [8.914, 3.567, 22.99], [7.924, 9.076, 17.766], [10.205, 8.744, 21.173], [3.337, 5.312, 24.801], [0.94, 3.563, 22.797], [0.901, 8.815, 24.756], [6.003, 0.073, 20.651], [5.896, 3.393, 20.377], [8.589, 8.814, 24.803], [9.297, 5.214, 19.468], [6.188, 3.568, 22.791], [2.646, 7.474, 16.245], [1.204, 0.386, 17.671], [3.693, 8.938, 19.019], [7.44, 3.566, 24.377], [3.343, 8.819, 24.8], [6.147, 8.817, 24.745], [4.779, 8.818, 23.27], [5.099, 10.308, 18.943], [10.031, 8.816, 23.281], [3.342, 1.816, 24.799], [8.978, 5.199, 17.375], [3.659, 3.566, 22.982], [10.034, 10.418, 19.209], [4.123, 3.73, 19.358], [5.765, 5.126, 17.513], [3.664, 7.066, 22.99], [2.651, 9.582, 17.35], [4.779, 1.818, 23.27], [7.443, 0.065, 24.376], [0.898, 1.817, 24.758], [10.031, 1.817, 23.282], [2.193, 3.564, 24.38], [8.908, 2.076, 19.449], [7.838, 6.728, 19.597], [8.912, 7.069, 22.985], [6.143, 5.317, 24.747], [2.193, 7.066, 24.381], [6.19, 7.064, 22.789], [0.942, 7.069, 22.796], [10.269, 1.742, 21.11], [3.663, 0.069, 22.983], [1.192, 8.455, 14.844], [1.961, 1.04, 19.478], [2.197, 0.066, 24.382], [2.212, 3.731, 15.111], [6.18, 7.202, 20.671], [0.722, 6.399, 16.316], [2.504, 5.592, 20.234], [6.596, 2.744, 18.472], [0.895, 5.32, 24.748], [10.359, 7.096, 19.122], [8.585, 5.319, 24.8], [4.776, 5.316, 23.272], [8.936, 8.538, 19.501], [6.147, 1.819, 24.744], [7.45, 1.408, 20.557], [5.414, 5.344, 21.016], [3.918, 5.591, 18.532], [9.089, 7.602, 15.44], [8.916, 0.066, 22.991], [0.941, 0.065, 22.801], [6.19, 0.065, 22.79], [1.231, 7.05, 20.602], [10.027, 5.319, 23.276], [1.26, 7.308, 11.839], [10.113, 4.505, 14.775], [10.041, 9.054, 14.609], [7.697, 5.527, 15.136], [9.614, 2.239, 15.3], [4.588, 2.331, 16.662], [4.5, 8.086, 15.963], [8.691, 1.225, 17.516], [0.848, 1.891, 16.596], [9.615, 8.725, 13.016], [3.292, 5.576, 16.665], [9.654, 5.8, 15.845], [5.95, 3.31, 16.841], [10.394, 5.448, 21.14], [7.975, 3.915, 20.158], [4.892, 1.797, 21.169], [3.414, 4.662, 14.393], [7.393, 8.993, 20.662], [8.439, 10.232, 15.319], [5.034, 4.347, 15.006], [0.183, 0.401, 14.089], [1.846, 3.369, 20.466], [6.442, 7.259, 16.437], [2.203, 8.915, 20.44], [4.626, 7.923, 12.537], [5.087, 7.329, 18.927]]}, "structure_after_r2SCAN": {"cell_angstrom": [10.5, 10.5, 30.0], "elements": "O O O O Si O Si O O O O O Si O O Si Si Si O Si Si O O O Si O Si O O Si O O O Si O O O O O Si Si O O Si O O O O O Si Si O O O O O O Si Si O Si O O O Si Si O O Si O O Si O O Hf Hf O O O O O O O O O Hf Hf O Hf O Hf Hf Hf Hf O O Hf O Hf O O O O O O O O Hf Hf O Hf Hf Hf O O O Hf O O O O O O Hf O Hf O O O O O O Hf Hf O O O Hf O O O O Hf Hf O O Mo O Pm O O O O O O Mo Mo O O O Mo O O O O Pm Pm O Pm O", "tags": "10110000110111101011100100001110110111110001000101110100000011100101001011211212112221121211122221221211121222221122222121121111121221211112221211111111111111111111111111", "positions_angstrom": [[10.319, 9.359, 16.588], [8.443, 6.073, 7.738], [6.512, 4.649, 12.532], [5.322, 9.833, 11.913], [9.724, 2.888, 8.219], [2.887, 0.908, 7.924], [4.263, 3.494, 6.891], [10.034, 6.24, 5.728], [0.716, 9.213, 10.027], [1.313, 2.056, 12.619], [4.219, 4.968, 6.224], [10.049, 6.426, 10.133], [3.481, 1.847, 9.215], [6.323, 7.017, 13.91], [3.221, 3.944, 12.513], [7.697, 0.242, 5.749], [0.638, 0.593, 12.509], [8.454, 5.959, 6.104], [7.148, 1.21, 11.099], [1.998, 3.225, 11.703], [7.205, 5.707, 13.618], [3.634, 6.554, 8.086], [2.22, 6.694, 5.922], [9.789, 0.766, 11.609], [1.938, 1.7, 6.837], [7.77, 4.581, 5.514], [6.352, 8.117, 6.008], [4.83, 7.526, 5.864], [7.8, 5.117, 10.123], [5.882, 0.226, 10.714], [8.664, 3.176, 11.722], [3.028, 2.708, 6.135], [8.907, 8.811, 8.912], [9.032, 5.585, 9.166], [8.655, 2.882, 7.032], [9.137, 1.946, 9.405], [3.299, 6.384, 14.117], [4.782, 6.454, 10.609], [2.427, 2.4, 10.355], [8.663, 1.741, 10.939], [7.491, 9.409, 8.392], [9.236, 10.458, 5.305], [0.541, 7.594, 7.823], [1.696, 8.638, 11.136], [6.641, 9.567, 5.276], [3.904, 3.24, 8.484], [10.012, 4.357, 8.854], [6.551, 9.74, 9.627], [6.643, 8.289, 7.591], [3.52, 6.737, 9.685], [7.913, 4.605, 11.657], [1.736, 9.92, 12.13], [7.672, 0.173, 7.383], [2.2, 5.816, 9.906], [0.144, 10.117, 7.59], [0.609, 8.67, 5.421], [5.844, 3.1, 6.72], [0.024, 8.908, 8.671], [0.727, 7.261, 6.222], [7.322, 1.73, 5.197], [0.922, 5.917, 10.873], [0.87, 4.426, 11.527], [3.092, 8.262, 10.372], [1.306, 0.767, 5.665], [0.179, 10.134, 5.96], [8.753, 9.843, 16.77], [0.671, 2.4, 7.638], [8.584, 5.747, 12.667], [3.73, 6.478, 6.489], [7.495, 7.1, 5.462], [4.698, 1.092, 9.957], [7.357, 3.101, 6.103], [7.288, 2.384, 15.492], [2.586, 6.763, 18.146], [7.698, 6.575, 24.132], [1.119, 9.998, 20.51], [10.565, 3.09, 18.874], [8.846, 1.325, 24.559], [5.1, 8.286, 20.933], [9.172, 3.076, 22.746], [7.999, 8.667, 17.6], [10.459, 8.272, 20.906], [3.596, 4.821, 24.557], [1.198, 3.072, 22.554], [1.159, 8.324, 24.512], [6.157, -0.431, 20.406], [6.011, 2.906, 20.091], [8.847, 8.323, 24.56], [9.454, 4.761, 19.24], [6.447, 3.077, 22.547], [2.615, 7.141, 15.999], [1.258, 0.053, 17.456], [3.906, 8.465, 18.441], [7.698, 3.075, 24.133], [3.602, 8.328, 24.556], [6.406, 8.326, 24.501], [5.038, 8.327, 23.026], [5.293, 9.812, 18.666], [10.29, 8.326, 23.037], [3.601, 1.326, 24.555], [9.164, 4.751, 17.134], [3.918, 3.075, 22.738], [10.215, 9.996, 19.012], [4.184, 3.282, 19.133], [5.753, 4.706, 17.223], [3.922, 6.576, 22.746], [2.576, 9.143, 17.007], [5.037, 1.327, 23.026], [7.701, -0.426, 24.133], [1.157, 1.327, 24.514], [10.289, 1.326, 23.038], [2.451, 3.074, 24.136], [9.168, 1.611, 19.326], [7.961, 6.287, 19.266], [9.17, 6.578, 22.741], [6.401, 4.826, 24.504], [2.451, 6.575, 24.137], [6.448, 6.574, 22.545], [1.2, 6.578, 22.552], [10.506, 1.277, 20.905], [3.921, -0.422, 22.739], [1.162, 8.184, 14.638], [2.096, 0.705, 19.23], [2.456, -0.425, 24.138], [2.251, 3.415, 14.914], [6.347, 6.713, 20.448], [0.793, 5.982, 15.892], [2.665, 5.106, 20.029], [6.519, 2.35, 18.167], [1.154, 4.83, 24.505], [10.478, 6.642, 18.844], [8.844, 4.828, 24.556], [5.035, 4.825, 23.028], [9.11, 8.099, 19.288], [6.405, 1.328, 24.5], [7.582, 0.928, 20.21], [5.621, 4.839, 20.8], [3.958, 5.127, 18.273], [9.129, 7.24, 15.226], [9.174, -0.425, 22.747], [1.2, -0.426, 22.557], [6.449, -0.426, 22.547], [1.458, 6.643, 20.216], [10.285, 4.828, 23.032], [1.26, 7.225, 11.832], [9.99, 4.029, 14.528], [9.998, 8.765, 14.436], [7.633, 5.217, 15.102], [9.573, 1.86, 15.238], [4.628, 1.832, 16.314], [4.533, 7.714, 16.463], [8.757, 0.856, 17.384], [0.873, 1.574, 16.443], [9.58, 8.542, 12.823], [3.29, 5.197, 16.353], [9.676, 5.392, 15.566], [5.946, 2.865, 16.526], [10.581, 5.006, 20.874], [8.122, 3.417, 19.847], [5.077, 1.297, 20.919], [3.442, 4.461, 14.365], [7.593, 8.504, 20.461], [8.414, 9.901, 15.18], [5.057, 3.934, 14.798], [0.118, 0.196, 13.998], [1.957, 2.947, 20.244], [6.559, 6.822, 16.521], [2.443, 8.506, 20.034], [4.767, 7.746, 12.401], [5.183, 6.772, 18.764]]}, "notes_on_the_results": {"known_limit": "Where our DFT code holds a lanthanide's 4f shell in the core, it uses pslibrary's PAW files with an added f projector. That projector was set by agreement with VASP, so a repeat in VASP isn't wholly independent. "}, "run_times": ["melt and quench of 2 cells with the learned potential PET-MAD, 64 runs (170 atoms): 2,472 to 7,018 s each on 4 vCPUs (AMD EPYC, Intel Xeon).", "r²SCAN relaxation in our DFT code, 126 runs (170 atoms): 130 to 1,284 s each on 16 vCPUs (AMD EPYC, Intel Xeon).", "HSE06 single point in our DFT code, 4 runs (170 atoms): 498 to 1,972 s each on 16 vCPUs (AMD EPYC, Intel Xeon)."]}